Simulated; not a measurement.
{"series": "Crystals in P4/mmm with 1 In, 1+4 Pd and 1 X in the primitive cell: Hall coefficients", "what_changes": "the element X, and at times its site or the structure's type", "about": "These values are gathered from the members' own records, and the series may have further members that aren't given here. A pair of members is compared in the methods that have both. The methods disagree on it if two put it in opposite orders, each by more than any stated margin, and it's otherwise too close to tell if one is within that margin. Signs are counted likewise. A percentage is null where the mean size is within the margin. Agreement between methods doesn't show that they're right.", "quantities": [{"quantity": "the mean weak-field Hall coefficient at 295 K, for equal mean free paths, in 1e-10 m³/C", "methods_and_checks": ["Plane-wave PAW DFT, on perfect crystals at zero pressure, some of which may really be disordered, or stable only at another pressure or temperature. The main method is r²SCAN. Every method takes the main one's 0 K lattice. The transport is semiclassical, and the scattering isn't calculated: all states are assumed to have equal paths. The mean is a third of the Hall tensor's trace, and is negative for electrons. Our Hall coefficients missed their lab check, which was fixed beforehand for equal paths. In 15 nonmagnetic compounds at room temperature, two of them silicides and none an aluminide, the main method's differed from the measured ones by a median 59%, with one sign wrong, and 5 of 14 elements' signs were wrong too. For equal times the compounds' differed by 57%, with no sign wrong. With the phonons' own scattering they differed by 39%, with no sign wrong, in the 14 that gave a value. Most of the measurements are of films or were read off figures, and three doubtful ones were left out. Other studies of three of our worst misses, which we looked for only afterwards, differ from those used by up to tenfold and lie nearer to ours, so these figures may overstate our errors up to twofold."], "members": [{"member": "Pd5InP (P4/mmm)", "note": "For a field along at least one axis, the Hall coefficient's sign depends on the scattering. In r²SCAN its bands' parts of the mean Hall coefficient for equal paths nearly cancel, so unequal scattering could change even its sign.", "r²SCAN": 0.218, "PBEsol": 0.413, "LAK": -0.003, "HSE06": -0.255, "r²SCAN with spin–orbit coupling": -0.202}, {"member": "Pd5InAs (P4/mmm)", "note": "For a field along at least one axis, the Hall coefficient's sign depends on the scattering. In r²SCAN its bands' parts of the mean Hall coefficient for equal paths nearly cancel, so unequal scattering could change even its sign.", "r²SCAN": 0.022, "PBEsol": -0.74, "LAK": 1.3, "HSE06": -0.46, "r²SCAN with spin–orbit coupling": -0.776}, {"member": "Pd5InSe (P4/mmm)", "r²SCAN": -5.19, "PBEsol": -3.92, "LAK": -6.08, "HSE06": -5.81, "r²SCAN with spin–orbit coupling": -5.1}], "agreement": {"margin": 0.05, "all methods": {"on_each_member's_sign": {"agree": 1, "disagree": 2}, "on_each_pair's_order": {"agree": 2, "disagree": 1}}, "PBEsol against r²SCAN": {"on_each_member's_sign": {"agree": 2, "disagree": 0, "too_close_to_tell": 1}, "on_each_pair's_order": {"agree": 3, "disagree": 0}, "mean_difference": 0.234, "mean_absolute_difference_as_percent_of_the_mean_size": 41.0, "mean_absolute_difference_in_changes_between_members_as_percent_of_their_mean_size": 37.6}, "LAK against r²SCAN": {"on_each_member's_sign": {"agree": 1, "disagree": 0, "too_close_to_tell": 2}, "on_each_pair's_order": {"agree": 2, "disagree": 1}, "mean_difference": 0.0557, "mean_absolute_difference_as_percent_of_the_mean_size": 44.0, "mean_absolute_difference_in_changes_between_members_as_percent_of_their_mean_size": 40.1}, "HSE06 against r²SCAN": {"on_each_member's_sign": {"agree": 1, "disagree": 1, "too_close_to_tell": 1}, "on_each_pair's_order": {"agree": 3, "disagree": 0}, "mean_difference": -0.525, "mean_absolute_difference_as_percent_of_the_mean_size": 29.0, "mean_absolute_difference_in_changes_between_members_as_percent_of_their_mean_size": 2.7}, "r²SCAN with spin–orbit coupling against r²SCAN": {"on_each_member's_sign": {"agree": 1, "disagree": 1, "too_close_to_tell": 1}, "on_each_pair's_order": {"agree": 3, "disagree": 0}, "mean_difference": -0.376, "mean_absolute_difference_as_percent_of_the_mean_size": 24.1, "mean_absolute_difference_in_changes_between_members_as_percent_of_their_mean_size": 16.4}}}, {"quantity": "the mean weak-field Hall coefficient at 295 K, for equal relaxation times, in 1e-10 m³/C", "methods_and_checks": ["Plane-wave PAW DFT, on perfect crystals at zero pressure, some of which may really be disordered, or stable only at another pressure or temperature. The main method is r²SCAN. Every method takes the main one's 0 K lattice. The transport is semiclassical, and the scattering isn't calculated: all states are assumed to have equal times. The mean is a third of the Hall tensor's trace, and is negative for electrons. Our Hall coefficients missed their lab check, which was fixed beforehand for equal paths. In 15 nonmagnetic compounds at room temperature, two of them silicides and none an aluminide, the main method's differed from the measured ones by a median 59%, with one sign wrong, and 5 of 14 elements' signs were wrong too. For equal times the compounds' differed by 57%, with no sign wrong. With the phonons' own scattering they differed by 39%, with no sign wrong, in the 14 that gave a value. Most of the measurements are of films or were read off figures, and three doubtful ones were left out. Other studies of three of our worst misses, which we looked for only afterwards, differ from those used by up to tenfold and lie nearer to ours, so these figures may overstate our errors up to twofold."], "members": [{"member": "Pd5InP (P4/mmm)", "note": "For a field along at least one axis, the Hall coefficient's sign depends on the scattering. In r²SCAN its bands' parts of the mean Hall coefficient for equal paths nearly cancel, so unequal scattering could change even its sign.", "r²SCAN": 3.04, "PBEsol": 3.31, "LAK": 2.68, "HSE06": 3.16, "r²SCAN with spin–orbit coupling": 2.49}, {"member": "Pd5InAs (P4/mmm)", "note": "For a field along at least one axis, the Hall coefficient's sign depends on the scattering. In r²SCAN its bands' parts of the mean Hall coefficient for equal paths nearly cancel, so unequal scattering could change even its sign.", "r²SCAN": 3.04, "PBEsol": 3.04, "LAK": 3.03, "HSE06": 3.16, "r²SCAN with spin–orbit coupling": 2.66}, {"member": "Pd5InSe (P4/mmm)", "r²SCAN": -1.38, "PBEsol": -0.5, "LAK": -3.04, "HSE06": -3.48, "r²SCAN with spin–orbit coupling": -1.1}], "agreement": {"margin": 0.05, "all methods": {"on_each_member's_sign": {"agree": 3, "disagree": 0}, "on_each_pair's_order": {"agree": 2, "disagree": 1}}, "PBEsol against r²SCAN": {"on_each_member's_sign": {"agree": 3, "disagree": 0}, "on_each_pair's_order": {"agree": 2, "disagree": 0, "too_close_to_tell": 1}, "mean_difference": 0.383, "mean_absolute_difference_as_percent_of_the_mean_size": 15.4, "mean_absolute_difference_in_changes_between_members_as_percent_of_their_mean_size": 19.9}, "LAK against r²SCAN": {"on_each_member's_sign": {"agree": 3, "disagree": 0}, "on_each_pair's_order": {"agree": 2, "disagree": 0, "too_close_to_tell": 1}, "mean_difference": -0.677, "mean_absolute_difference_as_percent_of_the_mean_size": 27.2, "mean_absolute_difference_in_changes_between_members_as_percent_of_their_mean_size": 37.3}, "HSE06 against r²SCAN": {"on_each_member's_sign": {"agree": 3, "disagree": 0}, "on_each_pair's_order": {"agree": 2, "disagree": 0, "too_close_to_tell": 1}, "mean_difference": -0.62, "mean_absolute_difference_as_percent_of_the_mean_size": 31.4, "mean_absolute_difference_in_changes_between_members_as_percent_of_their_mean_size": 50.2}, "r²SCAN with spin–orbit coupling against r²SCAN": {"on_each_member's_sign": {"agree": 3, "disagree": 0}, "on_each_pair's_order": {"agree": 2, "disagree": 0, "too_close_to_tell": 1}, "mean_difference": -0.217, "mean_absolute_difference_as_percent_of_the_mean_size": 16.2, "mean_absolute_difference_in_changes_between_members_as_percent_of_their_mean_size": 18.8}}}, {"quantity": "the transverse magnetoresistance at 295 K, in 10 T and for a path of 10 nm, in %", "methods_and_checks": ["Plane-wave PAW DFT, on perfect crystals at zero pressure, some of which may really be disordered, or stable only at another pressure or temperature. The main method is r²SCAN. Every method takes the main one's 0 K lattice. The transport is semiclassical, and the scattering isn't calculated: all states are assumed to have equal paths. It's a mean over three axes at right angles, and has no lab check."], "members": [{"member": "Pd5InP (P4/mmm)", "r²SCAN": 1.0, "PBEsol": 1.0, "LAK": 1.0, "HSE06": 1.0, "r²SCAN with spin–orbit coupling": 1.0}, {"member": "Pd5InAs (P4/mmm)", "r²SCAN": 1.4, "PBEsol": 1.3, "LAK": 1.5, "HSE06": 1.3, "r²SCAN with spin–orbit coupling": 1.3}, {"member": "Pd5InSe (P4/mmm)", "r²SCAN": 1.4, "PBEsol": 1.3, "LAK": 1.5, "HSE06": 1.3, "r²SCAN with spin–orbit coupling": 1.4}], "agreement": {"margin": 0.01, "all methods": {"on_each_member's_sign": {"agree": 3, "disagree": 0}, "on_each_pair's_order": {"agree": 2, "disagree": 0, "too_close_to_tell": 1}}, "PBEsol against r²SCAN": {"on_each_member's_sign": {"agree": 3, "disagree": 0}, "on_each_pair's_order": {"agree": 2, "disagree": 0, "too_close_to_tell": 1}, "mean_difference": -0.0667, "mean_absolute_difference_as_percent_of_the_mean_size": 5.3, "mean_absolute_difference_in_changes_between_members_as_percent_of_their_mean_size": 25.0}, "LAK against r²SCAN": {"on_each_member's_sign": {"agree": 3, "disagree": 0}, "on_each_pair's_order": {"agree": 2, "disagree": 0, "too_close_to_tell": 1}, "mean_difference": 0.0667, "mean_absolute_difference_as_percent_of_the_mean_size": 5.3, "mean_absolute_difference_in_changes_between_members_as_percent_of_their_mean_size": 25.0}, "HSE06 against r²SCAN": {"on_each_member's_sign": {"agree": 3, "disagree": 0}, "on_each_pair's_order": {"agree": 2, "disagree": 0, "too_close_to_tell": 1}, "mean_difference": -0.0667, "mean_absolute_difference_as_percent_of_the_mean_size": 5.3, "mean_absolute_difference_in_changes_between_members_as_percent_of_their_mean_size": 25.0}, "r²SCAN with spin–orbit coupling against r²SCAN": {"on_each_member's_sign": {"agree": 3, "disagree": 0}, "on_each_pair's_order": {"agree": 2, "disagree": 0, "too_close_to_tell": 1}, "mean_difference": -0.0333, "mean_absolute_difference_as_percent_of_the_mean_size": 2.6, "mean_absolute_difference_in_changes_between_members_as_percent_of_their_mean_size": 25.0}}}]}